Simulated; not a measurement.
{"material": "amorphous Si₅₁Al₃₇B₁₂ oxynitride with 20% N", "family": "silicate glasses and oxynitrides", "design": {"base": "Si", "second": "B", "second_percent": 12, "third": "Al", "third_percent": 37, "fourth": null, "fourth_percent": 0, "nitrogen": 20}, "nominal_atomic_percent": {"Al": 14.26, "B": 4.62, "N": 12.29, "O": 49.18, "Si": 19.65}, "method": "One cell of this glass, which learned potentials quenched from the melt and DFT then relaxed. One cell's values scatter about the glass's. Springs kept the hot anions from pairing. So fast a quench leaves more disorder than a real glass has, and the composition may really crystallise or unmix. VASP then calculated the cells in r²SCAN+rVV10 at one k-point, without spin. A cell counts as relaxed if no force is over 0.15 eV/Å. A learned potential proposes how the ions follow a strain or a field, and directions in which it slides are pinned. That can leave one cell's modulus a fifth too high. The moduli are Voigt's averages, an upper bound. Neighbours are counted within 1.32 times the cation's usual distance to its three nearest anions, and their means are over the cations. The mean bond length averages each kind of bond's median. The formation energy is from the elements' crystals and molecules, whose runs had their own cutoff and k-meshes, with no correction. The electrons' responses are plain r²SCAN's. The spectrum is of independent electrons on a finer mesh, with the empty bands raised by HSE06's shift. Tauc's line is fitted where α is 30,000 to 200,000 per cm, and no gap is given where it ends well below the cells' lowest transitions. The index is at 633 nm, from ε∞ in a finite field, with that spectrum's dispersion.", "check_against_measurements": {"summary": "Against measurements on dense films and bulk glasses of oxides and oxynitrides, this method's mean error, and its root-mean-square error in a change, were: density 1% low and 5% (45 cases); Young's modulus 18% low and 21% (29 cases); index 1% high and 3% (34 cases); dielectric constant κ 3% low and 37% (76 cases); Tauc gap 13% low and 23% (31 cases, and 1 with no value). Over amorphous materials of all sorts, they were 1% high and 2% for 50 bond lengths, and 1% high and 13% for 53 coordination numbers. No formation energy or thermal conductivity was compared.", "properties": {"density": {"bar": "met", "least_change_taken_as_resolved": "12%"}, "Young's modulus": {"bar": "missed, with an error in a change of 21% (23% among films), against a bar of 11% and 64% for predicting no change", "least_change_taken_as_resolved": "26%"}, "refractive index": {"bar": "missed, with an error in a change of 4.1% among films, against a bar of 3.5% and 19% for predicting no change", "least_change_taken_as_resolved": "7%"}, "dielectric constant κ": {"bar": "missed, with an error in a change of 37% (45% among films), against a bar of 15% and 90% for predicting no change", "least_change_taken_as_resolved": "57%"}, "Tauc gap": {"bar": "missed, with an error in a change of 23%, against a bar of 9% and 39% for predicting no change", "least_change_taken_as_resolved": "26%"}, "mean bond length": {"bar": "missed, with an error in a change of 2.7% among films, against a bar of 2% and 22% for predicting no change", "least_change_taken_as_resolved": "4%"}, "mean coordination number": {"bar": "missed, with an error in a change of 13% (15% among films), against a bar of 10% and 69% for predicting no change", "least_change_taken_as_resolved": "17%"}}}, "atoms_in_the_cell": {"Al": 14, "B": 5, "N": 13, "O": 49, "Si": 20}, "density_g_per_cm3": 2.55, "youngs_modulus_gpa": 104.959, "mean_coordination": 3.872, "mean_bond_length_angstrom": 1.688, "formation_energy_ev_per_atom": -2.52, "static_dielectric_constant": 5.571, "refractive_index": 1.63, "tauc_gap_ev": 5.889, "bulk_modulus_gpa": 74.597, "shear_modulus_gpa": 41.469, "electronic_dielectric_constant": 2.613, "hse06_gap_between_levels_at_gamma_ev": 4.901, "failures": [], "structure_from_the_learned_potential": {"cubic_cell_side_angstrom": 10.847, "positions_angstrom": {"Al": [[2.748, 10.487, 10.0], [3.244, 6.334, 7.489], [7.303, 5.143, 6.575], [5.99, 6.14, 9.337], [5.834, 7.685, 6.902], [4.293, 8.565, 0.28], [0.336, 7.859, 7.21], [10.413, 10.594, 1.8], [9.137, 6.871, 8.796], [2.384, 0.68, 6.777], [4.817, 10.801, 7.704], [0.873, 4.157, 3.703], [10.079, 2.136, 3.598], [10.206, 5.096, 6.151]], "B": [[4.173, 9.601, 5.597], [9.425, 4.639, 10.725], [8.147, 0.43, 4.873], [9.568, 2.258, 0.929], [5.857, 7.446, 2.327]], "N": [[7.27, 3.921, 3.028], [8.481, 1.693, 4.25], [4.8, 3.824, 1.616], [6.919, 10.197, 0.439], [0.545, 0.822, 6.585], [9.702, 3.559, 0.503], [6.853, 8.004, 3.253], [2.614, 8.646, 10.317], [2.327, 5.108, 3.143], [8.609, 5.115, 5.324], [0.013, 9.073, 5.943], [3.253, 6.316, 5.625], [10.773, 8.225, 9.009]], "O": [[4.87, 9.144, 4.529], [4.416, 3.928, 5.964], [7.421, 6.294, 8.131], [1.102, 6.217, 10.019], [10.307, 10.073, 0.111], [3.671, 2.721, 10.284], [9.717, 10.479, 8.265], [8.393, 8.561, 9.526], [5.942, 1.874, 10.619], [2.915, 5.041, 8.558], [8.796, 6.055, 2.69], [4.762, 8.092, 1.865], [2.196, 3.001, 1.601], [5.746, 4.555, 10.007], [2.989, 5.238, 0.425], [4.728, 9.201, 6.866], [1.312, 3.53, 10.042], [10.723, 3.592, 6.802], [6.644, 1.304, 2.318], [0.7, 5.443, 4.998], [6.74, 3.541, 6.92], [5.016, 1.439, 6.907], [6.031, 10.632, 8.873], [7.05, 10.568, 4.451], [1.794, 0.893, 10.74], [0.731, 2.551, 4.502], [8.549, 1.442, 0.547], [3.159, 10.453, 5.62], [4.992, 5.311, 3.731], [10.123, 6.417, 7.328], [9.624, 8.21, 3.657], [5.852, 2.293, 4.645], [0.479, 10.075, 3.206], [6.196, 6.205, 1.758], [5.889, 6.096, 5.983], [8.824, 10.814, 5.93], [8.769, 10.401, 2.361], [9.141, 5.723, 10.104], [4.832, 6.874, 8.172], [3.125, 0.077, 8.324], [1.43, 7.74, 4.049], [7.068, 8.439, 5.969], [9.995, 3.92, 3.28], [10.451, 1.61, 1.911], [6.025, 7.765, 10.353], [4.369, 10.413, 10.84], [1.976, 7.511, 7.863], [8.358, 7.975, 1.114], [2.388, 2.433, 6.574]], "Si": [[7.724, 0.399, 1.513], [5.812, 0.276, 10.369], [5.106, 3.286, 10.811], [6.522, 9.042, 4.568], [5.894, 4.779, 2.493], [10.208, 10.526, 6.676], [0.824, 2.442, 6.233], [8.448, 7.627, 2.722], [9.856, 9.525, 9.54], [3.126, 4.37, 1.808], [5.535, 2.752, 6.178], [8.615, 4.796, 3.674], [2.177, 2.436, 0.041], [2.102, 4.945, 9.92], [7.381, 8.623, 0.012], [7.029, 2.289, 3.56], [1.483, 7.706, 9.518], [0.192, 8.831, 4.218], [2.051, 6.29, 4.406], [4.598, 5.35, 5.268]]}}, "structure_relaxed_by_dft": {"cubic_cell_side_angstrom": 10.846, "positions_angstrom": {"Al": [[2.745, 10.467, 10.006], [3.246, 6.329, 7.486], [7.294, 5.139, 6.576], [5.986, 6.141, 9.347], [5.855, 7.676, 6.919], [4.294, 8.556, 0.282], [0.334, 7.855, 7.213], [10.42, 10.61, 1.802], [9.124, 6.877, 8.799], [2.392, 0.691, 6.783], [4.807, 10.788, 7.701], [0.878, 4.167, 3.702], [10.093, 2.136, 3.611], [10.205, 5.113, 6.153]], "B": [[4.173, 9.581, 5.6], [9.395, 4.652, 10.744], [8.147, 0.427, 4.876], [9.571, 2.288, 0.934], [5.868, 7.436, 2.318]], "N": [[7.27, 3.926, 3.036], [8.484, 1.691, 4.256], [4.794, 3.823, 1.617], [6.931, 10.209, 0.43], [0.553, 0.829, 6.57], [9.722, 3.597, 0.55], [6.864, 8.004, 3.239], [2.615, 8.622, 10.325], [2.323, 5.125, 3.134], [8.605, 5.134, 5.329], [0.019, 9.073, 5.945], [3.254, 6.329, 5.618], [10.774, 8.218, 9.024]], "O": [[4.874, 9.112, 4.535], [4.394, 3.922, 5.912], [7.406, 6.31, 8.125], [1.077, 6.189, 10.007], [10.313, 10.064, 0.122], [3.668, 2.695, 10.296], [9.746, 10.476, 8.264], [8.395, 8.567, 9.514], [5.946, 1.873, 10.609], [2.902, 5.029, 8.543], [8.814, 6.056, 2.687], [4.758, 8.066, 1.86], [2.189, 3.001, 1.608], [5.731, 4.553, 10.001], [2.972, 5.221, 0.41], [4.743, 9.181, 6.874], [1.308, 3.496, 10.032], [10.729, 3.612, 6.802], [6.643, 1.312, 2.315], [0.703, 5.458, 4.998], [6.708, 3.547, 6.917], [4.977, 1.44, 6.911], [6.036, 10.631, 8.859], [7.048, 10.559, 4.454], [1.796, 0.868, 10.767], [0.754, 2.562, 4.508], [8.556, 1.467, 0.542], [3.164, 10.443, 5.639], [4.994, 5.348, 3.714], [10.112, 6.425, 7.337], [9.638, 8.222, 3.638], [5.854, 2.273, 4.65], [0.478, 10.105, 3.224], [6.221, 6.197, 1.74], [5.877, 6.091, 5.995], [8.828, 10.805, 5.931], [8.775, 10.409, 2.35], [9.097, 5.73, 10.106], [4.827, 6.864, 8.18], [3.111, 0.06, 8.327], [1.43, 7.752, 4.036], [7.082, 8.417, 5.963], [9.998, 3.924, 3.309], [10.456, 1.621, 1.922], [6.026, 7.773, 10.346], [4.376, 10.396, 10.826], [1.97, 7.494, 7.865], [8.365, 7.977, 1.1], [2.392, 2.448, 6.614]], "Si": [[7.729, 0.416, 1.506], [5.816, 0.276, 10.357], [5.102, 3.28, 10.811], [6.53, 9.03, 4.564], [5.898, 4.783, 2.484], [10.217, 10.532, 6.67], [0.832, 2.454, 6.244], [8.459, 7.628, 2.71], [9.864, 9.525, 9.543], [3.122, 4.372, 1.805], [5.509, 2.747, 6.172], [8.614, 4.804, 3.681], [2.172, 2.416, 0.054], [2.084, 4.92, 9.904], [7.386, 8.637, 0.004], [7.031, 2.29, 3.564], [1.482, 7.683, 9.525], [0.196, 8.846, 4.224], [2.054, 6.304, 4.401], [4.594, 5.361, 5.252]]}}, "run_times": ["melt and quench on the learned potential PET-MAD-S 1.6 (with VASP's single points, to correct its pressure), 6 runs (99 to 101 atoms): 2,678 to 7,205 s each on 4 vCPUs (AMD EPYC, Intel Xeon).", "r²SCAN+rVV10 relaxation in VASP, 6 runs (99 to 101 atoms): 240 to 494 s each on 16 vCPUs (AMD EPYC, Intel Xeon).", "r²SCAN response to a field in VASP, 4 runs (99 to 101 atoms): 692 to 1,786 s each on 16 vCPUs (AMD EPYC, Intel Xeon).", "r²SCAN+rVV10 force constants in VASP, 4 runs (99 to 101 atoms): 485 to 717 s each on 16 vCPUs (AMD EPYC, Intel Xeon).", "r²SCAN+rVV10 elastic constants in VASP, 6 runs (99 to 101 atoms): 694 to 1,126 s each on 16 vCPUs (AMD EPYC, Intel Xeon).", "HSE06 levels in VASP, 4 runs (99 to 101 atoms): 101 to 154 s each on 16 vCPUs (AMD EPYC, Intel Xeon).", "r²SCAN optical spectrum in VASP, 4 runs (99 to 101 atoms): 536 to 888 s each on 16 vCPUs (AMD EPYC)."]}